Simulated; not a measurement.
{"formula": "NiRhCuSn", "space_group": "F-43m", "property": "Bader charges", "method": {"name": "r²SCAN, with Bader's analysis of the density", "program": "our DFT code", "known_error": "In our tests on over 100 crystals, our DFT code's and VASP's mean charges of an element differed by 0.01 e in the median, and by about 0.3 e at most, in perchlorates, where our DFT code's match a calculation with all the electrons."}, "notes": ["A Bader charge is not an oxidation state: in a salt it's usually smaller, and in an alloy it also counts how the atoms share the space.", "Our own script averages the atoms' charges, and gives any maximum of the density on a bond between two like atoms of a non-metal or metalloid to those atoms.", "Electrons between the atoms, as in an electride, count as an atom's unless the density has a maximum there.", "The values leave out spin–orbit coupling."], "caution": "The crystal's structure or ground state is in some doubt; see the notes after the results.", "structure": {"cell": {"a": 6.056}, "sites": [["Ni", "4a", 0, 0, 0], ["Rh", "4b", 0.5, 0.5, 0.5], ["Cu", "4c", 0.25, 0.25, 0.25], ["Sn", "4d", 0.75, 0.75, 0.75]], "relaxed_in": "r²SCAN", "starting_structure": "a calculated one from the Alexandria database"}, "values": {"mean_charges_e": {"Ni": -0.11, "Rh": -0.66, "Cu": 0.13, "Sn": 0.64}, "mean_basin_volumes_Å3": {"Ni": 12.2, "Rh": 16.7, "Cu": 11.4, "Sn": 15.2}}, "ground_state": {"method": "r²SCAN", "program": "our DFT code", "energy_above_hull_meV_per_atom": 52, "magnetic_order": "ferromagnetic", "kind_of_order_is_decided_in_this_method": false}, "notes_on_the_results": {"notes": ["The remaining notes are on the crystal's structure and ground state.", "The magnetic order is undecided, since the lowest states are too close to rank with confidence. DFT often gives a metal weak moments that the real one lacks, so this one's may not be real."]}, "run_times": {"this_property": ["Our DFT code, r²SCAN single point with Bader charges (4 atoms, 16×16×16 k-mesh, spin-polarised): 99 s on 4 vCPUs (AMD EPYC)."]}}